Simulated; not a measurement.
{"formula": "Li8N2Se", "space_group": "I4_1md", "property": "second-order optical susceptibility", "method": {"name": "r²SCAN perturbation theory to third order, for the electrons at low frequency with the ions held", "program": "The DFT code, with our own scripts for the figures over directions", "known_error": "In our tests on 17 crystals with gaps over 1.5 eV in r²SCAN, a main entry was typically 15% from the one measured with infrared light and at worst 3 times it, in NaNO₂, and small entries were far rougher."}, "notes": ["The response has local fields but no excitons, and keeps r²SCAN's own gap, which is about 2.6 eV on its k-mesh, though a mesh can miss the band edges.", "d is half of χ⁽²⁾, in Voigt's notation with x, y and z along a, b and c. Symmetry, and Kleinman's at low frequency, gives the entries that aren't listed, and all change sign in the inverted crystal.", "A powder's d is Kurtz and Perry's root mean square over orientations, which ignores phase matching. The largest d is a size, without its sign.", "Miller's ratio is the powder's d over the cube of the mean linear susceptibility.", "The remaining notes are on the crystal's structure and ground state.", "The gap in r²SCAN is typically 20 to 30% too narrow, by our tests."], "structure": {"cell": {"a": 7.02, "c": 9.897}, "sites": [["Li", "4a", 0, 0, 0], ["Li", "4a", 0, 0, 0.4229], ["Li", "8b", 0, 0.1533, 0.1935], ["Li", "16c", 0.1881, 0.2353, 0.5584], ["N", "8b", 0, 0.2685, 0.3841], ["Se", "4a", 0, 0, 0.7349]], "relaxed_in": "r²SCAN", "starting_structure": "a calculated one from the Materials Project"}, "values": {"powder_d_pm_per_V": 1.84, "largest_d_with_pump_and_harmonic_polarised_alike_pm_per_V": 4.41, "light_polarised_for_that_d": "along c", "d_pm_per_V": {"d33": 4.41, "d31": -1.0}, "refractive_indices_for_light_polarised": {"across c": 2.228, "along c": 2.234}, "miller_ratio_pm_per_V": 0.029}, "ground_state": {"method": "r²SCAN", "program": "dft", "energy_above_hull_meV_per_atom": 0, "magnetic_order": "none"}, "run_times": {"this_property": ["r²SCAN DFPT Raman tensors and χ⁽²⁾ with their ground state (22 atoms, 4×4×4 k-mesh, further k-points of its own for the field's response): 70 s on 16 vCPUs (AMD EPYC)."]}}